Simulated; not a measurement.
{"formula": "AgCrP2Se6", "space_group": "C2", "property": "one free layer's structure and bands, and the energy to peel it off the crystal", "method": {"name": "r²SCAN+rVV10, with HSE06 for the gap that is marked so", "program": "dft", "known_error": "Layers with moments or a Hubbard U are all but untested against measurement, and in our tests of r²SCAN+rVV10 on others its exfoliation energies lay within the wide scatter of measurements for three crystals and 35% under the one measurement for a fourth, the gaps of 11 monolayers were on average a fifth narrower than tunnelling spectra give on a substrate (which itself narrows them), and the ionisation energies of three dichalcogenides were within 0.15 eV of the usual values on a substrate, so that with the narrow gaps their affinities came out 0.4 to 0.6 eV too large, while wide-gap BN's ionisation energy was 1.5 eV too small. Those tests were all without HSE06."}, "notes": ["The layer's values leave out spin–orbit coupling.", "The free layer keeps the order of spins that it has within the crystal, and no other was tried.", "The shortest contact between the crystal's layers is Se–Se.", "The layer was relaxed with about 14 Å of vacuum between its images, keeping its symmetry, and wasn't tested for distortions or unstable vibrations. Its cell is converged to about 0.3% by its stress, with any steps made between relaxations in fixed cells.", "The space group and the ground state are the bulk crystal's, as are the sizes of the errors in the later notes, though their warnings about the method hold for the layer too.", "The remaining notes are on the crystal's structure and ground state.", "Without a U, the gap in r²SCAN+rVV10 of a compound with moments on an open d shell can be several times too narrow.", "r²SCAN+rVV10 can choose the wrong magnetic order, or give one to a crystal that really has none."], "caution": "Some of these results are doubtful; see the notes after them.", "values": {"exfoliation_energy_meV_per_Å2": 16.9, "exfoliation_energy_meV_per_atom": 59, "layer_band_gap_eV": 1.18, "layer_gap_is_direct": null, "layer_least_direct_gap_within_one_spin_eV": 1.25, "layer_least_direct_gap_at": "K", "layer_band_gap_hse06_eV": 1.78, "layer_ionisation_energy_eV": 5.72, "layer_electron_affinity_eV": 4.54, "layer_magnetic_order": "ferromagnetic", "layer_net_moment_μB_per_formula_unit": 3.0, "layer_thickness_between_outermost_nuclei_Å": 3.39, "layer_strain_when_freed_percent": 0.0, "layer_spacing_in_the_crystal_Å": 6.73, "shortest_contact_between_layers_Å": 3.84}, "structure": {"free_layer": {"layer_group_in_its_standard_setting": "p312", "cell": {"a": 6.322, "b": 6.322, "gamma": 120.0}, "columns": ["element", "x", "y", "height_Å", "moment_within_its_sphere_μB"], "atoms": [["Ag", 0.6667, 0.3333, 0.0, 0.01], ["Cr", 0.3333, 0.6667, 0.0, 2.93], ["P", 0.0, 0.0, -1.102, 0.01], ["P", 0.0, 0.0, 1.102, 0.01], ["Se", 0.0374, 0.353, -1.693, -0.03], ["Se", 0.3156, 0.9626, -1.693, -0.03], ["Se", 0.6469, 0.6844, -1.693, -0.03], ["Se", 0.0374, 0.6844, 1.693, -0.03], ["Se", 0.3156, 0.353, 1.693, -0.03], ["Se", 0.6469, 0.9626, 1.693, -0.03]], "relaxed_in": "r²SCAN+rVV10"}, "bulk_crystal": {"cell": {"a": 6.32, "b": 10.955, "c": 7.023, "beta": 106.64}, "sites": [["Ag", "2a", 0, 0, 0], ["Cr", "2a", 0, 0.6656, 0], ["P", "4c", 0.0521, 0.3329, 0.1639], ["Se", "4c", 0.2192, 0.5093, 0.2534], ["Se", "4c", 0.2257, 0.6744, 0.7499], ["Se", "4c", 0.2442, 0.8143, 0.2503]], "relaxed_in": "r²SCAN+rVV10", "starting_structure": "a calculated one from the Materials Project"}}, "ground_state": {"method": "r²SCAN+rVV10", "program": "dft", "energy_above_hull_meV_per_atom": 0, "magnetic_order": "ferromagnetic", "kind_of_order_is_decided_in_this_method": false}, "notes_on_the_results": {"notes": ["The layer's gap comes out indirect, with its valence top at M and its conduction bottom at K, but by under 0.1 eV, too little for the method to settle.", "In HSE06, by the DFT code, at the same positions and without spin–orbit coupling, the layer's gap is 1.78 eV. The crystal's gap in HSE06 is 1.38 eV.", "The remaining notes are on the crystal's structure and ground state.", "The magnetic order is undecided, since the lowest states are too close to rank with confidence.", "The gap depends on the order: in r²SCAN+rVV10 and on the same k-points, another state, with opposed spins and no net moment, has a gap that is 0.11 eV wider."]}, "run_times": {"this_property": ["r²SCAN+rVV10 single point, 7 runs (10 atoms, 150 k-points, spin-polarised): 16 to 31 s each on 16 vCPUs (AMD EPYC), summing to 2.5 min.", "r²SCAN+rVV10 single point, 2 runs (10 atoms, spin-polarised, cell with vacuum): 19 s (16 k-points) and 32 s (25 k-points) on 4 vCPUs (AMD EPYC).", "r²SCAN+rVV10 relaxation in a fixed cell (10 atoms, 25 k-points, spin-polarised, cell with vacuum, 4 steps): 13 s on 16 vCPUs (AMD EPYC).", "r²SCAN+rVV10 single point with band energies, 2 runs (10 atoms, 16 k-points, spin-polarised, cell with vacuum): 18 s (bands at 18 k-points) and 29 s (bands at 46 k-points) on 16 vCPUs (AMD EPYC).", "HSE06 single point with band energies, 2 runs (10 atoms, spin-polarised): 62 s (30 k-points, bands at 5 k-points) and 1.7 min (12 k-points, bands at 4 k-points, cell with vacuum) on 16 vCPUs (AMD EPYC).", "Together these used 1.7 vCPU-hours."]}}